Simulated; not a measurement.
{"formula": "CeFeBr6", "space_group": "P-31m", "property": "effective masses", "method": {"name": "r²SCAN+U+rVV10 without spin–orbit coupling or phonons, as the bare bands' conductivity masses, averaged over each edge's carriers at 300 K", "program": "The DFT code and BoltzTraP2 26.3.1"}, "notes": ["A carrier's mass is the harmonic mean over directions.", "The distance to the next band is the least at one k-point, among the states within 0.1 eV of the edge.", "The masses are averaged over magnetic domains.", "The moments are held in their order, which a real crystal may have lost at 300 K. Another order, even of nearly the same energy, can halve or double a heavy mass.", "Values are capped at 50 mₑ. A heavier mass is only rough, and the interpolation's noise can make it far too light.", "These masses can depend strongly on the U, and with the same U two codes differed by a quarter in one of our tests. Real carriers in such a crystal may hop as small polarons, which are left out.", "The remaining notes are on the crystal's structure and ground state.", "r²SCAN leaves the 4f electron of trivalent Ce at the Fermi level, which can make an insulator a metal. A partly filled 4f shell has several states in r²SCAN, and a calculation can end in one that is up to 0.1 eV per atom above the lowest.", "In our tests on five chlorides and bromides, the gap in r²SCAN with a U was up to 1.5 eV too narrow.", "r²SCAN+U+rVV10 can choose the wrong magnetic order, or give one to a crystal that really has none."], "caution": "Some of these results are doubtful; see the notes after them.", "values": {"electron_mass_mₑ": "over 50", "electron_masses_by_direction_mₑ": {"in the ab plane": "over 50", "along c": 40}, "electron_density_of_states_mass_mₑ": 20, "effective_density_of_conduction_states_at_300_K_per_cm3": 2.2e+21, "distance_to_the_next_conduction_band_of_its_spin_eV": 0.04, "hole_mass_mₑ": 11, "hole_masses_by_direction_mₑ": {"in the ab plane": 13, "along c": 8.1}, "hole_density_of_states_mass_mₑ": 11, "effective_density_of_valence_states_at_300_K_per_cm3": 9.1e+20, "distance_to_the_next_valence_band_of_its_spin_eV": 0.0}, "structure": {"cell": {"a": 6.662, "c": 6.614}, "sites": [["Ce", "1a", 0, 0, 0], ["Fe", "1b", 0, 0, 0.5], ["Br", "6k", 0.322, 0, 0.2689]], "relaxed_in": "r²SCAN+U+rVV10 (U = 2.5 eV on Fe)", "starting_structure": "a calculated one from the Alexandria database"}, "ground_state": {"method": "r²SCAN+U+rVV10", "program": "dft", "energy_above_hull_meV_per_atom": 43, "magnetic_order": "antiferromagnetic"}, "notes_on_the_results": {"notes": ["Electrons: 1800 mₑ in the ab plane and 39.9 along c, with a harmonic mean of 110. Their density-of-states mass, with all bands and valleys, is 19.8 mₑ. At the edge's own wavevector, the next band of its spin lies 0.07 eV higher. Among the states within 0.1 eV of the edge, that vertical distance falls to about 0.04 eV.", "HSE06 puts a band edge in another valley, so the masses may differ from these.", "The gap of these bands, 1.19 eV, is well under HSE06's, 2.00, but HSE06 can overstate the gaps of such compounds, so either may be the nearer.", "The conduction band may be cerium's 4f, which r²SCAN misplaces.", "The magnetic cell is twice as large as the crystal's primitive cell. That folds the bands, so the next band can be the same one, brought from another wavevector.", "The remaining notes are on the crystal's structure and ground state.", "The crystal's relaxation began in space group C2/m with 8 atoms in the primitive cell, and ended within 0.03 Å of the higher symmetry of space group P-31m.", "Its Ce comes out tetravalent, with no moment, which is doubtful in a compound without N, O, F or Cl: in our tests Ce was trivalent in all 30 such compounds that had a gap and a measured structure, though most of their formulas ask for that. So the real crystal, if it exists, may have moments on Ce, and then a narrower gap or none, whatever the method's usual error."], "on_the_method": {"known_error": "We have no test on magnets or on bands as narrow as its electrons' and holes', whose masses depend strongly on the functional and the U, and whose real carriers often hop as small polarons."}}, "run_times": {"this_property": ["r²SCAN+U+rVV10 single point with band energies, 7 runs (16 atoms, 96 k-points, spin-polarised): from 35 s (bands at 1 k-point) to 8.3 min (bands at 268 k-points) on 16 vCPUs, summing to 20 min.", "BoltzTraP2, band interpolation and Boltzmann transport (16 atoms, 42 bands, 663 irreducible k-points): 39 s on 4 vCPUs (Intel Xeon).", "Together these used 5.4 vCPU-hours."]}}